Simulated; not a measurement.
{"formula": "Ca2PdSi3", "space_group": "P6/mmm", "property": "optical response and colour of a metal", "method": {"name": "r²SCAN", "program": "dft", "known_error": "In our tests on 21 metals, its reflectance near 633 nm missed the measured one by 4 percentage points in the median, but by 19 to 28 in copper, TiN and AuAl₂, and in an earlier test by 38 in VN."}, "notes": ["The spectrum is that of independent particles, without local fields or spin–orbit coupling. The free electrons' damping isn't calculated, but taken as 0.1 eV. The transitions between bands are smeared by 0.1 eV, and their lifetimes, which would smooth peaks and dips, are left out.", "A reflectance is a flat surface's at normal incidence, and the colour is that of its mirror reflection in daylight. They and ε are means over polarisations. The film is free-standing and has that mean ε, and the sunlight is AM1.5G. The sphere is far smaller than the wavelength, and a value for a range is a mean over photon energy. The dip is the lowest clear local minimum from 390 to 750 nm, and its place is only rough.", "The lowest plasmon is taken as the first energy at which ε₁ rises through zero with an ε₂ under 2, or under 5 if that zero is sharp. The strongest peak of energy loss can lie far higher."], "values": {"unscreened_plasma_energy_of_free_electrons_eV": 3.33, "least_unscreened_plasma_energy_over_polarisations_eV": 3.0, "polarisation_of_plasmon_and_onset": "along c", "lowest_plasmon_eV": 1.3, "interband_onset_eV": null, "width_of_clear_window_above_plasmon_eV": 0.0, "reflectance_percent": {"450 nm": 42, "550 nm": 41, "633 nm": 36, "650 nm": 35}, "permittivity_at_633_nm": {"ε1": 8.5, "ε2": 10}, "dip_in_reflectance": {"wavelength_nm": 700, "reflectance_percent": 33}, "interband_ε2": {"0.5 eV": 28, "0.75 eV": 12, "1 eV": 14, "1.25 eV": 11, "1.5 eV": 11, "2 eV": 10, "3 eV": 13, "5 eV": 5.8}, "colour_CIELAB": {"L*": 70, "a*": -5, "b*": -2, "C*": 6}, "sunlight_absorbed_by_an_opaque_piece_percent": 55, "daylight_through_a_10_nm_film_percent": 33, "width_of_hyperbolic_range_eV": 0.0, "absorption_of_a_small_sphere_in_water_um2_per_um3": {"400 to 700 nm": 11, "700 to 1350 nm": 10}, "mean_interband_ε2_from_800_to_2500_nm": 14}, "structure": {"cell": {"a": 8.225, "c": 4.218}, "sites": [["Ca", "1a", 0, 0, 0], ["Ca", "3f", 0.5, 0, 0], ["Pd", "2d", "1/3", "2/3", 0.5], ["Si", "6m", 0.1651, 0.3302, 0.5]], "relaxed_in": "r²SCAN", "starting_structure": "a guess, made by putting other elements into another crystal's structure, and relaxing or resizing it with learned potentials"}, "ground_state": {"method": "r²SCAN", "program": "dft", "energy_above_hull_meV_per_atom": 0, "magnetic_order": "none"}, "notes_on_the_results": {"notes": ["The free electrons' plasma energy is 3.33 eV (3.0 across c and 3.9 along c). The plasmon is given for light polarised along c, where the crystal conducts best. With the transitions between bands, the lowest plasmon lies at 1.30 eV, where that polarisation's ε₁ rises through zero and ε₂, with the free electrons' part, is 1.7. By axis, the lowest plasmons are: none under 8 eV (a zero at 0.78 eV is too damped) across c and 1.30 eV along c.", "Up to 8 eV, the mean ε₂ of the transitions between bands has a local peak of 16 at 2.4 eV. For light polarised along c, the ε₂ of the transitions between bands is already over 1 at 0.3 eV, the lowest energy that is looked at, so no onset is given. But it falls under 1 higher up. Counting only energies below 5 eV, it stays there longest from 0.75 eV, and that stretch ends at 1.30 eV. It stays under 1 from the plasmon up to 1.30 eV, which is a clear window of 0.00 eV, less than the transitions are smeared by.", "At 633 nm, by axis, ε is 9.0 + 15i across c and 7.5 + 1.8i along c. Depending on the polarisation, it reflects 43% across c and 23% along c, a contrast of 20 points.", "Between 0.5 and 5 eV, a small sphere of it in water absorbs with its most prominent peak at 1.14 eV, where its cross-section for each volume is 28 μm² per μm³ and ε is −3.3 + 1.7i for the polarisation that absorbs most. By 5 eV that cross-section has risen further, to 82. The sphere's plasmon needs ε₁ near −3.5 and a small ε₂.", "From 3.50 eV to 6.79 eV, ε₁ is negative for one polarisation and positive for another, and that is the widest of several such stretches. But to count as hyperbolic it has to be larger in size than ε₂ in both, and no such range is 0.05 eV wide. Within that stretch it comes nearest at 4.36 eV, where ε is −4.2 + 9.2i across c and 2.9 + 6.2i along c."]}, "run_times": {"this_property": ["r²SCAN single point with independent-particle optics (12 atoms, 270 k-points, 152 bands, k·p interpolation between the k-points): 87 s on 4 vCPUs (AMD EPYC)."]}}